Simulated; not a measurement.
{"formula": "RhAuSn4", "space_group": "P4/mmm", "property": "relaxed structure and formation energy", "method": {"name": "r²SCAN", "program": "dft", "known_error": "On alloys and other crystals with few anions or none in our tests, it missed measured formation enthalpies by 0.05 eV per atom and volumes by 1.5% on average. Its competing phases and elements may have used one too. Put on one zero, their energies agreed within 0.13 meV per atom in nine of ten, but about one magnetic run in fifty ended in another state."}, "notes": ["A learned potential took the relaxation's first steps, and DFT finished it. No distortion of lower symmetry was looked for, except any that an order of spins or orbitals brings, so the crystal may be unstable against one.", "The values with spin–orbit coupling rest on a further run, with no atom moved. All the others leave it out.", "The hull is built from a list of measured and predicted phases of these elements, in the same method. Most of those were relaxed by a learned potential and then loosely by DFT, which in a few left the potential's cell as it was.", "In our tests the cohesive energies of 22 transition metals missed by 0.4 eV per atom on average, and a compound carries its elements' errors in proportion.", "The states at the Fermi level are averaged over about 0.1 eV.", "The formation energy is relative to fcc Rh, fcc Au and grey Sn.", "Our list of phases has no other structure of this formula, so none was compared.", "r²SCAN puts grey tin, the reference for Sn, about 0.1 eV per atom too far below white tin, the metal (against the real difference in Mehl et al., arXiv:2010.07168). So a metal's formation energy can be about 0.1 eV too high for each Sn atom, as our fit to measured intermetallics also finds, with a wide scatter. That changes its energy above the hull only where elemental Sn is a competing phase."], "values": {"formation_energy_eV_per_atom": -0.228, "energy_above_hull_meV_per_atom": 24, "cohesive_energy_eV_per_atom": 3.88, "band_gap_eV": 0.0, "states_at_fermi_level_per_eV_per_atom": 0.33, "unenhanced_sommerfeld_coefficient_mJ_per_K2_per_mol_of_atoms": 0.79, "density_g_per_cm3": 9.3, "volume_Å3_per_atom": 23.05, "magnetic_order": "none", "formation_energy_with_spin_orbit_eV_per_atom": -0.23, "band_gap_with_spin_orbit_eV": 0.0, "states_at_fermi_level_with_spin_orbit_per_eV_per_atom": 0.35, "dimensions_of_bonding": 3, "is_polar": false, "nearest_neighbours_Å": {"Rh–Sn": 2.77, "Au–Sn": 2.87}, "neighbours": {"Rh": "8 Sn at 2.77 Å [cube]", "Au": "8 Sn at 2.87 Å [cube]", "Sn": "2 Rh at 2.77 Å, 2 Au at 2.87 Å and 6 Sn (1 at 3.12, 4 at 3.24 and 1 at 3.45 Å)"}, "lowest_mixture_of_other_formulas": [{"formula": "RhSn2", "space_group": "Fm-3m", "share_of_atoms": 0.5, "formation_energy_eV_per_atom": -0.407, "structure_is_by_analogy": true}, {"formula": "Au2Sn3", "space_group": "Pnma", "share_of_atoms": 0.417, "formation_energy_eV_per_atom": -0.115, "structure_is_from": "our own calculations"}, {"formula": "Sn", "share_of_atoms": 0.083}], "energy_above_that_mixture_meV_per_atom": 24}, "structure": {"cell": {"a": 4.589, "c": 6.568}, "sites": [["Rh", "1a", 0, 0, 0], ["Au", "1d", 0.5, 0.5, 0.5], ["Sn", "4i", 0, 0.5, 0.2372]], "relaxed_in": "r²SCAN", "before_relaxation": {"source": "a calculated one from the Alexandria database", "space_group": "P4/mmm", "cell": {"a": 4.611, "c": 6.705}, "sites": [["Rh", "1a", 0, 0, 0], ["Au", "1d", 0.5, 0.5, 0.5], ["Sn", "4i", 0, 0.5, 0.2364]]}}, "notes_on_the_results": {"notes": ["The relaxed crystal is itself among the listed phases, one from Alexandria.", "No lower state came from starting with parallel or opposed spins."]}, "run_times": {"relaxation_and_ground_state": ["The learned potential PET-MAD, first guess at the structure, which DFT may not use (6 atoms): 15 s on 4 vCPUs (Intel Xeon).", "r²SCAN single point, 10 runs: from 5 s (6 atoms, 64 k-points, spin-polarised) to 48 s (12 atoms, 128 k-points, spin-polarised, light settings) on 4 vCPUs (AMD EPYC), summing to 3.4 min.", "r²SCAN relaxation (6 atoms, 256 k-points, 4 steps): 13 s on 4 vCPUs (AMD EPYC).", "r²SCAN single point with band energies (6 atoms, 288 k-points, bands at 157 k-points): 15 s on 4 vCPUs (AMD EPYC).", "r²SCAN single point with density of states (6 atoms, 245 k-points, 1,960-point k-mesh for the density of states): 9 s on 4 vCPUs (AMD EPYC).", "r²SCAN+SOC single point with density of states (6 atoms, 245 k-points, 1,960-point k-mesh for the density of states): 21 s on 16 vCPUs (AMD EPYC).", "Together these used 23 vCPU-minutes."]}}